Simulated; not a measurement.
{"formula": "Hf6Si2B", "space_group": "P-62m", "property": "plasma frequency and Fermi velocity", "method": {"name": "r²SCAN", "program": "The DFT code and BoltzTraP2 26.3.1", "known_error": "In our tests on 28 metals, its plasma frequencies missed the measured ones by 13% in the median and were mostly too high, most of all in the magnets Fe and FeSn, at 1.7 and 2.6 times the measured."}, "notes": ["BoltzTraP2 interpolated the bands from 120 irreducible k-points. The sums over the Fermi surface are at 300 K, without spin–orbit coupling. The plasma frequency is Drude's, unscreened. All electrons are taken to have one mean free path λ, which isn't calculated. Correlations that make electrons heavier are left out."], "values": {"plasma_frequency_eV": 3.18, "rms_fermi_velocity_1e5_m_per_s": 4.04, "resistivity_times_mean_free_path_1e-16_ohm_m2": 20.1, "lowest_plasma_frequency_eV": 2.12, "highest_plasma_frequency_eV": 4.63, "resistivity_times_mean_free_path_along_best_axis_1e-16_ohm_m2": 9.58, "resistivity_times_mean_free_path_along_worst_axis_1e-16_ohm_m2": 44.7}, "structure": {"cell": {"a": 7.233, "c": 3.543}, "sites": [["Hf", "3f", 0.2402, 0, 0], ["Hf", "3g", 0.5937, 0, 0.5], ["Si", "2c", "1/3", "2/3", 0], ["B", "1b", 0, 0, 0.5]], "relaxed_in": "r²SCAN", "starting_structure": "a calculated one from the Alexandria database"}, "ground_state": {"method": "r²SCAN", "program": "dft", "energy_above_hull_meV_per_atom": 58, "magnetic_order": "none"}, "notes_on_the_results": {"notes": ["The plasma frequency is 2.12 eV in the ab plane and 4.63 along c, with a root mean square of 3.18. On their own k-mesh, these sums have 0.42 states per eV and atom at the Fermi level.", "The resistivity times λ is 44.7 × 10⁻¹⁶ Ω m² in the ab plane and 9.58 along c, with a harmonic mean of 20.1."]}, "run_times": {"this_property": ["r²SCAN single point with band energies, 2 runs (9 atoms, 396 k-points): 40 s (bands at 120 k-points) and 42 s (bands at 56 k-points) on 4 vCPUs (Intel Xeon).", "r²SCAN single point with band energies (9 atoms, 396 k-points, bands at 320 k-points): 29 s on 16 vCPUs (Intel Xeon).", "BoltzTraP2, band interpolation and Boltzmann transport, 2 runs (9 atoms, 6 bands): 4 s (56 irreducible k-points) and 4 s (120 irreducible k-points) on 4 vCPUs (AMD EPYC).", "Together these used 14 vCPU-minutes."]}}